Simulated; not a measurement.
{"formula": "CeO2", "space_group": "Fm-3m", "property": "a dopant's or impurity's charge states, levels and formation energy", "of": {"defect": "interstitial F"}, "series": ["Guests between the atoms in CeO2 (Fm-3m)", "F between the atoms in different crystals"], "results": {"r²SCAN": {"method": {"name": "r²SCAN supercell at one k-point, searched from several starting structures in PBEsol, corrected for its size, and set against HSE06's band edges, with the energies of the states that are stable or nearly so from a larger supercell of 117 atoms", "program": "VASP 6.6.1 for the supercells and the alignment of the band edges, and our DFT code for the host's permittivities, gap in HSE06 and competing phases, with our own scripts for the search, the relaxations and the size correction", "known_error": "As it's run here, against 10 measured levels of interstitials (all in Si or Ge), this method was 0.08 eV off on average, or 7% of the gap (18% at worst), where guessing mid-gap is 27% off. Any that it didn't find in the gap (2) count as at its edge. That passed our mark. The tests of the method as it's run here weren't blind: the calculation, and our rules for which values count, were refined after results on those cases had been seen, though nothing was fitted to them. Formation energies were checked only for 8 interstitial 3d metals in Si, and were 0.43 eV (16%) from measured ones on average, and mostly too low.", "formation_energies": "They are VASP's, all raised by 0.04 eV, which is our DFT code's difference from it on single points at a charge of −1, each with its own elements. That is because VASP's PAW files here are lighter."}, "values": {"host_band_gap_in_HSE06_eV": 3.63, "stable_charges": [3, 1, -1], "further_charges_may_be_stable": true, "transition_levels": [{"charges": "+3/+1", "above_valence_band_eV": 0.93, "below_conduction_band_eV": 2.7}, {"charges": "+1/-1", "above_valence_band_eV": 1.42, "below_conduction_band_eV": 2.21}], "formation_energy_with_fermi_level_at_valence_band_top_eV": {"+3": -4.24, "+1": -2.38, "-1": 0.47}, "formation_energy_with_fermi_level_in_mid_gap_eV": -1.35, "growth_for_these_energies": {"chemical_potentials_from_elements_at_0_K_eV": {"F": 0.0}}}, "bader_charges": {"method": "Bader's partition of r²SCAN's density in our DFT code, on VASP's structures and spins, in units of e. They are usually much smaller than formal charges.", "by_the_cell's_charge": {"+3": {"guest": -0.78, "nearest_neighbours": [{"element": "Ce", "count": 4, "mean_charge": 2.45, "in_the_perfect_crystal": 2.41}, {"element": "O", "count": 7, "mean_charge": -0.96, "in_the_perfect_crystal": -1.2}]}, "+1": {"guest": -0.77, "nearest_neighbours": [{"element": "Ce", "count": 4, "mean_charge": 2.42, "in_the_perfect_crystal": 2.41}, {"element": "O", "count": 7, "mean_charge": -1.03, "in_the_perfect_crystal": -1.2}]}, "−1": {"guest": -0.77, "nearest_neighbours": [{"element": "Ce", "count": 6, "mean_charge": 2.41, "in_the_perfect_crystal": 2.41}, {"element": "O", "count": 8, "mean_charge": -1.18, "in_the_perfect_crystal": -1.2}]}}}, "second_code": {"method": "Our DFT code repeated the stable states in r²SCAN as single points on VASP's structures and spins, with its own PAW files and its own energies of the elements. It then searched each for a lower electronic state, with the spin free and the atoms held. The structures, the band edges, any change in a larger supercell and any hydrogen-like estimate are taken from the first calculation, so those aren't checked.", "levels_above_valence_band": {"(+1/−1)": {"VASP_eV": 1.42, "dft_eV": 1.45, "difference_as_percent_of_the_gap": 0.7}}, "formation_energy_from_the_elements_in_mid_gap": {"VASP_eV": -1.38, "dft_eV": -1.35, "difference_as_percent": 2.6}, "search_by_charge": {"+3": "It found no state more than 0.05 eV lower.", "+1": "It found no state more than 0.05 eV lower.", "−1": "It found no state more than 0.05 eV lower."}}}, "HSE06": {"method": {"name": "HSE06 supercell at one k-point, with the atoms relaxed from where r²SCAN left them after a search in PBEsol, and corrected for its size, with r²SCAN's changes of energy in a larger supercell of 117 atoms", "program": "Our DFT code, after the semilocal runs in VASP 6.6.1, with our own scripts for the search, the relaxations and the size correction", "known_error": "As it's run here, against 9 measured levels of interstitials (all in Si or Ge), this method was 0.13 eV off on average, or 12% of the gap (28% at worst), where guessing mid-gap is 26% off. Any that it didn't find in the gap (2) count as at its edge. That missed our pass mark, since it lacked over a fifth of the levels. It gave no value for 1 more. The tests of the method as it's run here weren't blind: the calculation, and our rules for which values count, were refined after results on those cases had been seen, though nothing was fitted to them."}, "values": {"host_band_gap_eV": 3.63, "stable_charges": [3, 1, -1], "transition_levels": [{"charges": "+3/+1", "above_valence_band_eV": 1.19, "below_conduction_band_eV": 2.44}, {"charges": "+1/-1", "above_valence_band_eV": 1.72, "below_conduction_band_eV": 1.91}], "further_charges_may_be_stable": true}}, "DD-RSH-CAM": {"method": {"name": "DD-RSH-CAM supercell at one k-point, with the atoms relaxed from where r²SCAN left them after a search in PBEsol, and corrected for its size, with r²SCAN's changes of energy in a larger supercell of 117 atoms", "program": "Our DFT code, after the semilocal runs in VASP 6.6.1, with our own scripts for the search, the relaxations and the size correction", "known_error": "As it's run here, against 9 measured levels of interstitials (all in Si or Ge), this method was 0.23 eV off on average, or 20% of the gap (54% at worst), and mostly too high, where guessing mid-gap is 26% off. Any that it didn't find in the gap (2) count as at its edge. That missed our pass mark, since it lacked over a fifth of the levels. It gave no value for 1 more. The tests of the method as it's run here weren't blind: the calculation, and our rules for which values count, were refined after results on those cases had been seen, though nothing was fitted to them."}, "values": {"host_band_gap_eV": 5.13, "stable_charges": [3, 1, -1], "transition_levels": [{"charges": "+3/+1", "above_valence_band_eV": 1.59, "below_conduction_band_eV": 3.54}, {"charges": "+1/-1", "above_valence_band_eV": 2.15, "below_conduction_band_eV": 2.99}], "further_charges_may_be_stable": true}}}, "agreement": "The functionals r²SCAN, HSE06 and DD-RSH-CAM agree that this defect can turn positive (a donor level) or negative (an acceptor level), and that it is stable at a charge of +3, +1 and −1. A level counts here however deep it is, and needn't dope the crystal. Further charges may be stable in each. Of the levels that can be compared, (+1/−1) differs most: r²SCAN, HSE06 and DD-RSH-CAM put it 39%, 47% and 42% of the way up their gaps, and differ by 8% of the gap. These results aren't independent: the hybrids start from r²SCAN's structures and spins, or from each other's, and try no other charge, and r²SCAN takes HSE06's band edges.", "formation_energy_from_the_elements_in_mid_gap": {"about": "The guest comes from its element at 0 K, and any atom that it replaces returns to its own, so no compound limits their chemical potentials. The Fermi level is in the middle of HSE06's gap, and each method has its own lowest charge there. The elements have r²SCAN's structures and magnetic orders in each method, but for weak moments and moves worth under 0.05 eV, and any change that r²SCAN found in a larger supercell is added in each. Unless it's noted otherwise, the r²SCAN and rev-vdW-DF2 values are VASP's, shifted by our DFT code's difference from it on single points in r²SCAN. The HSE06 value comes from the same code and supercells as its levels, with no dispersion forces. The rev-vdW-DF2 value comes from single points in VASP on r²SCAN's structures and spins, at each charge within 0.5 eV of the lowest in r²SCAN. HSE06's and rev-vdW-DF2's formation energies haven't been checked against measurements.", "r²SCAN": {"program": "VASP, shifted towards our DFT code", "charge": -1, "energy_eV": -1.35}, "HSE06": {"program": "our DFT code", "charge": -1, "energy_eV": -0.88, "by_charge_with_fermi_level_at_valence_band_top_eV": {"+3": -4.88, "+1": -2.5, "−1": 0.94}}, "rev-vdW-DF2": {"program": "VASP, shifted towards our DFT code", "charge": -1, "energy_eV": -1.41}, "agreement": {"on_the_sign": "they agree", "spread_eV": 0.53, "spread_as_percent_of_the_mean_size": 44}}, "explaining_quantities": {"about": "These are for the first supercell, and the charges that came out stable, except those whose energy is only an estimate. Each functional relaxes from the last one's structure, and stops once it's predicted to gain under 8 meV more (16 in r²SCAN, after its first step), so distances may be a few hundredths of an Å off its own minimum, or still the last one's. One k-point can split bonds that should be equal, by as much as 6% for a soft centre in a narrow gap, and so a splitting of that size doesn't show a real distortion. A guest's move off its site may be false too. Orbitals are Kohn–Sham ones at the supercell's one k-point, which misses the band edges, and count from that functional's own valence-band top with no correction for the cell's charge, so they aren't transition levels. The nearest atoms needn't all be bonded.", "host_band_edges_on_r²SCAN's_structure_with_the_mean_potentials_aligned": {"r²SCAN": {"valence_band_top_eV": 0.0, "conduction_band_bottom_eV": 2.16}, "HSE06": {"valence_band_top_eV": -0.56, "conduction_band_bottom_eV": 3.07}}, "host_static_permittivity_in_r²SCAN_principal_values": [28.2, 28.2, 28.2], "r²SCAN": {"moments_and_shares": "within VASP's atomic spheres", "by_charge": {"+3": {"nearest_atoms_Å": {"Ce": [2.42, 2.47, 2.49, 2.5], "O": [2.56, 2.64, 2.66, 2.66, 2.68, 2.72, 2.76]}, "largest_move_of_a_host_atom_Å": 2.51, "the_cell's_moment_μB": 0, "highest_filled_orbital": {"eV": -0.14, "percent_on_the_guest": 0}, "lowest_empty_orbital": {"eV": 2.15, "percent_on_the_guest": 0}}, "+1": {"no_atom_moved_in_this_functional": true, "nearest_atoms_Å": {"Ce": [2.31, 2.44, 2.56, 2.56], "O": [2.35, 2.6, 2.63, 2.63, 2.77, 2.78, 2.81]}, "largest_move_of_a_host_atom_Å": 2.17, "the_cell's_moment_μB": 0, "highest_filled_orbital": {"eV": 0.14, "percent_on_the_guest": 0}, "lowest_empty_orbital": {"eV": 2.17, "percent_on_the_guest": 0}}, "-1": {"no_atom_moved_in_this_functional": true, "nearest_atoms_Å": {"O": [2.46, 2.46, 2.46, 2.46, 2.46, 2.46, 2.47, 2.47], "Ce": [2.67, 2.67, 2.68, 2.68]}, "largest_move_of_a_host_atom_Å": 0.11, "the_cell's_moment_μB": 0, "highest_filled_orbital": {"eV": -0.1, "percent_on_the_guest": 9}, "lowest_empty_orbital": {"eV": 2.15, "percent_on_the_guest": 0}}}}, "HSE06": {"moments_and_shares": "Hirshfeld's and Voronoi's, in our DFT code", "by_charge": {"+3": {"nearest_atoms_Å": {"Ce": [2.42, 2.49, 2.49, 2.53], "O": [2.57, 2.64, 2.66, 2.66, 2.68, 2.72, 2.77]}, "largest_move_of_a_host_atom_Å": 2.49, "the_cell's_moment_μB": 0, "highest_filled_orbital": {"eV": -0.18, "percent_on_the_guest": 0}, "lowest_empty_orbital": {"eV": 3.7, "percent_on_the_guest": 0}}, "+1": {"nearest_atoms_Å": {"Ce": [2.31, 2.45, 2.57, 2.58], "O": [2.36, 2.59, 2.63, 2.63, 2.77, 2.79, 2.83]}, "largest_move_of_a_host_atom_Å": 2.17, "the_cell's_moment_μB": 0, "highest_filled_orbital": {"eV": 0.1, "percent_on_the_guest": 0}, "lowest_empty_orbital": {"eV": 3.67, "percent_on_the_guest": 0}}, "-1": {"nearest_atoms_Å": {"O": [2.46, 2.46, 2.47, 2.47, 2.47, 2.47, 2.47, 2.47], "Ce": [2.67, 2.67, 2.68, 2.68]}, "largest_move_of_a_host_atom_Å": 0.11, "the_cell's_moment_μB": 0, "highest_filled_orbital": {"eV": -0.18, "percent_on_the_guest": 6}, "lowest_empty_orbital": {"eV": 3.58, "percent_on_the_guest": 0}}}}, "DD-RSH-CAM": {"moments_and_shares": "Hirshfeld's and Voronoi's, in our DFT code", "by_charge": {"+3": {"nearest_atoms_Å": {"Ce": [2.43, 2.49, 2.5, 2.53], "O": [2.57, 2.64, 2.66, 2.66, 2.67, 2.72, 2.77]}, "largest_move_of_a_host_atom_Å": 2.49, "the_cell's_moment_μB": 0, "highest_filled_orbital": {"eV": -0.2, "percent_on_the_guest": 0}, "lowest_empty_orbital": {"eV": 5.17, "percent_on_the_guest": 0}}, "+1": {"nearest_atoms_Å": {"Ce": [2.32, 2.44, 2.59, 2.6], "O": [2.37, 2.58, 2.63, 2.63, 2.77, 2.78, 2.86]}, "largest_move_of_a_host_atom_Å": 2.15, "the_cell's_moment_μB": 0, "highest_filled_orbital": {"eV": 0.08, "percent_on_the_guest": 0}, "lowest_empty_orbital": {"eV": 5.14, "percent_on_the_guest": 0}}, "-1": {"nearest_atoms_Å": {"O": [2.46, 2.46, 2.46, 2.46, 2.46, 2.46, 2.46, 2.46], "Ce": [2.67, 2.67, 2.67, 2.67]}, "largest_move_of_a_host_atom_Å": 0.11, "the_cell's_moment_μB": 0, "highest_filled_orbital": {"eV": -0.17, "percent_on_the_guest": 6}, "lowest_empty_orbital": {"eV": 5.09, "percent_on_the_guest": 0}}}}}, "structure": {"host": {"relaxed_in": "r²SCAN", "relaxed_by": "our DFT code", "cell": {"a": 5.438}, "sites": [["Ce", "4a", 0, 0, 0], ["O", "8c", 0.25, 0.25, 0.25]], "starting_structure": "a measured one from the Crystallography Open Database"}, "defect_in_r²SCAN": {"supercell_vectors_Å": [[-2.719, 5.438, 8.156], [8.156, 5.438, 2.719], [-8.156, 5.438, -2.719]], "the_16_nearest_atoms_from_the_guest_by_charge_Å": {"+3": [["Ce", -1.42, 1.42, -1.36], ["Ce", 1.46, 1.38, 1.43], ["Ce", 1.45, -1.26, -1.58], ["Ce", -1.44, -1.36, 1.52], ["O", 1.37, -2.05, 0.71], ["O", 0.2, -2.63, 0.1], ["O", -2.66, 0.01, 0.06], ["O", 0.04, 2.66, 0.05], ["O", 0.04, 0.03, -2.68], ["O", 0.01, -0.05, 2.72], ["O", 2.76, 0.04, -0.01], ["O", 2.52, -2.68, 0.1], ["O", -2.53, -2.74, 0.06], ["O", -2.66, -0.02, -2.7], ["O", 0.06, -2.7, -2.67], ["O", -0.07, 2.72, -2.66]], "+1": [["Ce", 1.35, 1.29, -1.36], ["O", -0.91, -1.97, 0.9], ["Ce", -1.48, 1.26, 1.47], ["Ce", 1.38, -1.52, 1.53], ["Ce", -1.54, -1.51, -1.38], ["O", -0.07, 2.6, 0.06], ["O", -0.09, -0.15, -2.63], ["O", 2.63, -0.17, 0.09], ["O", -0.05, -0.13, 2.77], ["O", -2.78, -0.13, 0.03], ["O", -0.09, -2.81, 0.08], ["O", 2.65, 2.57, 0.05], ["O", -0.04, 2.58, -2.67], ["O", 2.65, -0.14, -2.64], ["O", -2.77, 2.56, 0.1], ["O", -0.11, 2.57, 2.79]], "-1": [["O", 1.41, 1.42, -1.42], ["O", 1.41, -1.42, -1.42], ["O", 1.42, -1.42, 1.42], ["O", 1.42, 1.42, 1.42], ["O", -1.43, -1.42, -1.41], ["O", -1.43, 1.42, -1.41], ["O", -1.42, -1.42, 1.43], ["O", -1.42, 1.42, 1.43], ["Ce", 2.67, 0.0, 0.0], ["Ce", -0.01, 0.0, -2.67], ["Ce", -0.01, 2.68, 0.0], ["Ce", -0.01, -2.68, 0.0], ["Ce", -0.01, 0.0, 2.68], ["Ce", -2.68, 0.0, 0.01], ["O", 4.07, -1.35, -1.36], ["O", 4.07, 1.35, -1.36]]}}}, "notes": {"on all the methods": ["Charges from +3 to −1 were calculated, in a supercell of 60 atoms whose images lie 10.2 Å apart. There, at one mean-value k-point, away from Γ, VASP relaxed 75 defect structures with PBEsol, and then, with r²SCAN, the best at each charge that the defect held. A relaxation stops, often at its first step in the second functional, once it is predicted to gain under 4 meV more in the first or 8 meV in the second (16 after its first step), and that gain is counted. One that runs out of steps may have up to 50 meV left. The size correction (after Kumagai and Oba) uses a static permittivity of 28. Of the structures in PBEsol, 48 began from random places, at charges of +3, +2, +1 and −1, and ten of these came to no usable end. Where PBEsol left other forms near the best there, the lowest few were relaxed in r²SCAN too. Last, four in PBEsol began from the best structure of a nearby charge. That stage, with its finds carried to nearby charges, lowered the first supercell's own state by 2.65 eV at +3, 0.74 eV at +2 and 0.55 eV at +1.", "Much of the conduction-band bottom lies on Ce, whose 4f levels r²SCAN misplaces, so the defect's levels are less sure than usual.", "Only its likeliest places and some random ones were calculated, so a lower one may have been missed.", "A guest that takes a host atom's site, and leaves that atom between the others, can count as this defect too, but the search often misses such forms. The values aren't compared with those of the two as separate defects, which may cost less.", "At a charge of +3 and +1 it has in effect taken one O's site in the first supercell, so the atom without a site is the host's.", "Only the nearest neighbours are listed, so longer bonds may be left out.", "Every value leaves out spin–orbit coupling, which in r²SCAN narrows the host's gap by 0.07 eV (3%).", "The host was relaxed with its symmetry kept. On a coarser k-mesh that both codes took, VASP's gap with the supercell's PAW files differs from our DFT code's in HSE06 by −0.149 eV (−4.1%), and in DD-RSH-CAM by −0.248 eV (−4.8%). The conduction-band bottom is set by our DFT code's gap, so depths below it from VASP's cells would change by as much against VASP's own.", "DD-RSH-CAM's share of exact exchange comes from the electronic permittivity in r²SCAN, and wasn't made self-consistent. Fitted to the screening in the random-phase approximation on r²SCAN's bands, its inverse range is 1.46 Å⁻¹.", "The search can still miss a lower structure. In 91 settled defects of a random sample, twelve further random starting structures at each charge that they held lowered the least energy at some Fermi level by over 0.1 eV in 11, in r²SCAN's first supercell. The median of those falls was 0.4 eV (17% of the gap), and the largest 1.9 eV. Counting unstable charges too, 27 of 424 states fell by over 0.1 eV. This record's values include no such further random structures.", "To scale any error here, 0.1 eV is 2.8% of this crystal's gap in HSE06. The tests and other runs of ours that the methods' notes cite mostly used earlier builds of the programs."], "on r²SCAN": ["Aligned by the mean electrostatic potential, HSE06's valence-band top lies 0.56 eV below r²SCAN's, and its conduction-band bottom 0.91 eV above r²SCAN's, whose gap is 2.16 eV with the supercell's settings. Unless it is said below, a deep level stays put while those edges move, so its depth changes by that edge's shift.", "With r²SCAN, VASP also relaxed the states that are stable or nearly so in a larger supercell, of 117 atoms whose images lie 12.8 Å apart, and corrected them likewise. That changed their energies by +0.13 eV at +3, −0.01 eV at +1, −0.05 eV at 0 and +0.01 eV at −1. The results include those changes, while the structures are the first cell's. Any other charge takes the change of the nearest one that was repeated. Counting from the valence-band top, the first cell alone gave (+3/+1) unsettled at 1.00 eV; (+1/−1) at 1.41 eV.", "The level (+3/+1) is where those two charges cross, but the charge +2 may be stable between them, since its electron might trap itself in so polar a crystal, and no distortion that would trap it was calculated. The charge of +1 may not be stable at all, since the state at a charge of +2 may lie lower. The level (+1/−1) takes more than one electron at once (negative U), and there the charge 0 lies 1.09 eV higher with its hole self-trapped (and its self-interaction taken out).", "At a charge of −1, it has 8 O at 2.46 Å and 6 Ce at 2.68 Å. At a charge of +1, it has 4 Ce at 2.31 to 2.56 Å and 7 O at 2.35 to 2.81 Å, and one O atom has moved 2.2 Å away from it, and two O have formed a bond of 1.43 Å. At a charge of +3, it has 4 Ce at 2.42 to 2.50 Å and 7 O at 2.56 to 2.76 Å, and one O atom has moved 2.5 Å away from it, and two O have formed a bond of 1.45 Å.", "These further numbers aren't settled. A state at a charge of +2 isn't counted, since this method can't put a further, loosely held hole on the same footing as the trapped first one. If it is counted, then by r²SCAN's own states, at +3, +2, +1, 0 and −1, without the trapped one, the metastable (+3/+2) lies 1.06 eV above the valence-band top. The distortion that traps the hole costs 0.74 eV, so that its light would peak at 2.56 eV.", "With the Fermi level at the valence-band top, the formation energy is 0.13 eV at a charge of 0. By these runs that charge is never stable.", "HSE06 often makes so wide a gap too narrow, by a few tenths of an eV or, in the widest, by over 2 eV, so levels may lie further from one edge or both than is given, and one just inside the true gap may be missed. The edges' error also passes into the formation energies of charged states, and of those with a shallow or localised carrier.", "At a charge of +3, some of the holes are in a bond between the host's own O atoms. In r²SCAN the lowest such bond that we found in the perfect crystal, calculated likewise, has its own level (+2/0) 0.62 eV above the valence-band top. To move two of the defect's holes into one far away would cost 0.63 eV at +3. The perfect crystal wasn't tried with several such bonds, which may attract each other, so a level at which a second one forms may still be the host's.", "The formation energies count from the elements at 0 K, and not from a real growth, since a compound that limits that is held out so that predictions can be checked on it. So they don't tell how readily the defect forms, and may be below zero.", "Between the charges +3 and +1 this F's Bader charge changes by only 0.01 e, so the carriers that make that difference probably lie mostly on the host's atoms.", "Between the charges +1 and −1 this F's Bader charge changes by only 0.01 e, so the carriers that make that difference probably lie mostly on the host's atoms."], "on HSE06": ["Our DFT code then relaxed the perfect cell and six of the defect's structures in HSE06, on the same lattice. The perfect cell's atoms hardly moved. The valence-band top is the perfect cell's highest level, moved by HSE06's step from its k-point to the true top, and the gap of 3.6 eV is HSE06's by our DFT code.", "At each structure's end our DFT code searched for a lower electronic state, with the net spin free. The atoms were held in that search, so it can miss a state that is lower only once they have moved. For the states that count it found none more than 0.03 eV lower.", "With r²SCAN, VASP also relaxed the states that are stable or nearly so in a larger supercell, of 117 atoms whose images lie 12.8 Å apart, and corrected them likewise. That changed their energies by +0.13 eV at +3, −0.01 eV at +1, −0.05 eV at 0 and +0.01 eV at −1. HSE06 wasn't run in that cell, and its energies at those charges are given the same changes. Any other charge takes the change of the nearest one that was repeated.", "As the Fermi level rises through the gap, the defect's charge goes from +3 to +1, then −1. (+3/+1) lies 1.19 eV above the valence-band top and 2.44 eV below the conduction-band bottom. It takes more than one electron at once (negative U), and there the charge +2 lies 0.32 eV higher. (+1/−1) lies 1.72 eV above the valence-band top and 1.91 eV below the conduction-band bottom. It takes more than one electron at once (negative U), and there the charge 0 lies 1.11 eV higher.", "Counting from the valence-band top, the study from r²SCAN's energies, in the same gap, has (+3/+1) unsettled at 0.93 eV; (+1/−1) at 1.42 eV.", "At a charge of −1, it has 8 O at 2.47 Å and 6 Ce at 2.68 Å. At a charge of +1, it has 4 Ce at 2.31 to 2.58 Å and 6 O at 2.36 to 2.79 Å, and one O atom has moved 2.2 Å away from it, and two O have formed a bond of 1.42 Å. At a charge of +3, it has 4 Ce at 2.42 to 2.53 Å and 7 O at 2.57 to 2.77 Å, and one O atom has moved 2.5 Å away from it, and two O have formed a bond of 1.42 Å.", "The defect's own relaxation in HSE06 gained 0.08 eV at +3, 0.07 eV at +2, 0.03 eV at +1, 0.48 eV at 0 and 0.00 eV at −1.", "HSE06 often makes so wide a gap too narrow, by a few tenths of an eV or, in the widest, by over 2 eV, so levels may lie further from one edge or both than is given, and one just inside the true gap may be missed.", "The search didn't go past a charge of +3, at which two O are bonded to each other. Such a state can often take a further hole, so a higher charge may be stable.", "At a charge of +3, some of the holes are in a bond between the host's own O atoms. In HSE06 the lowest such bond that we found in the perfect crystal, calculated likewise, has its own level (+2/0) 0.94 eV above the valence-band top. To move two of the defect's holes into one far away would cost 0.48 eV at +3. The perfect crystal wasn't tried with several such bonds, which may attract each other, so a level at which a second one forms may still be the host's."], "on DD-RSH-CAM": ["Our DFT code then relaxed the perfect cell and six of the defect's structures in DD-RSH-CAM, on the same lattice. The perfect cell's atoms hardly moved. The valence-band top is the perfect cell's highest level, moved by DD-RSH-CAM's step from its k-point to the true top, and the gap of 5.1 eV is DD-RSH-CAM's by our DFT code. DD-RSH-CAM's share of exact exchange falls from 100% at short range to 15% at long range, which is the inverse of the crystal's electronic permittivity, and is half way between at 0.3 Å. Where a band edge is made of f levels, DD-RSH-CAM's gap can be far too wide. In our tests of CeO₂ and ThO₂, whose f shells are empty, it is 5.0 and 7.3 eV, where HSE06 gives 3.6 and 6.1.", "At each structure's end our DFT code searched for a lower electronic state, with the net spin free. The atoms were held in that search, so it can miss a state that is lower only once they have moved. For the states that count it found none more than 0.03 eV lower.", "With r²SCAN, VASP also relaxed the states that are stable or nearly so in a larger supercell, of 117 atoms whose images lie 12.8 Å apart, and corrected them likewise. That changed their energies by +0.13 eV at +3, −0.01 eV at +1, −0.05 eV at 0 and +0.01 eV at −1. DD-RSH-CAM wasn't run in that cell, and its energies at those charges are given the same changes. Any other charge takes the change of the nearest one that was repeated.", "As the Fermi level rises through the gap, the defect's charge goes from +3 to +1, then −1. (+3/+1) lies 1.59 eV above the valence-band top and 3.54 eV below the conduction-band bottom. It takes more than one electron at once (negative U), and there the charge +2 lies 0.30 eV higher. (+1/−1) lies 2.15 eV above the valence-band top and 2.99 eV below the conduction-band bottom. It takes more than one electron at once (negative U), and there the charge 0 lies 1.00 eV higher.", "Counting from the valence-band top, the study from r²SCAN's energies, in HSE06's gap of 3.6 eV, has (+3/+1) unsettled at 0.93 eV; (+1/−1) at 1.42 eV. That puts (+1/−1) 2.21 eV below HSE06's conduction-band bottom.", "At a charge of −1, it has 8 O at 2.46 Å and 6 Ce at 2.68 Å. At a charge of +1, it has 4 Ce at 2.32 to 2.60 Å and 6 O at 2.37 to 2.78 Å, and one O atom has moved 2.2 Å away from it, and two O have formed a bond of 1.41 Å. At a charge of +3, it has 4 Ce at 2.43 to 2.53 Å and 7 O at 2.57 to 2.77 Å, and one O atom has moved 2.5 Å away from it, and two O have formed a bond of 1.41 Å.", "The defect's own relaxation in DD-RSH-CAM gained 0.15 eV at +3, 0.13 eV at +2, 0.06 eV at +1, 0.80 eV at 0 and 0.01 eV at −1.", "The search didn't go past a charge of +3, at which two O are bonded to each other. Such a state can often take a further hole, so a higher charge may be stable.", "At a charge of +3, some of the holes are in a bond between the host's own O atoms. In DD-RSH-CAM the lowest such bond that we found in the perfect crystal, calculated likewise, has its own level (+2/0) 1.36 eV above the valence-band top. To move two of the defect's holes into one far away would cost 0.47 eV at +3. The perfect crystal wasn't tried with several such bonds, which may attract each other, so a level at which a second one forms may still be the host's."]}, "run_times": ["HSE06 single point, with a search for lower states, in our DFT code (60 atoms): 368 s on 8 vCPUs (AMD EPYC).", "HSE06 relaxation, with a search for lower states, in our DFT code, 7 runs (60 to 61 atoms): 388 to 7,513 s each on 8 vCPUs (AMD EPYC, Intel Xeon).", "HSE06 band edges of the host in our DFT code (3 atoms): 9 s on 16 vCPUs (AMD EPYC).", "DD-RSH-CAM single point, with a search for lower states, in our DFT code (60 atoms): 804 s on 8 vCPUs (AMD EPYC).", "DD-RSH-CAM relaxation, with a search for lower states, in our DFT code, 7 runs (60 to 61 atoms): 564 to 6,704 s each on 8 vCPUs (AMD EPYC, Intel Xeon).", "DD-RSH-CAM band edges of the host in our DFT code (3 atoms): 10 s on 16 vCPUs (AMD EPYC).", "HSE06 single point of a reference in our DFT code (2 atoms): 5 s on 8 vCPUs (AMD EPYC).", "r²SCAN single point, with a search for lower states, in our DFT code, 4 runs (60 to 61 atoms): 51 to 144 s each on 8 vCPUs (AMD EPYC, Intel Xeon).", "r²SCAN single point of a reference in our DFT code (2 atoms): 5 s on 8 vCPUs (AMD EPYC)."]}